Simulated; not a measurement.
{"formula": "Ba2Fe5Ge4", "space_group": "P-1", "property": "magnetic ground state among collinear orders", "method": {"name": "r²SCAN", "program": "dft", "known_error": "On metals of V to Ni other than oxides and halides in our tests, it told rightly whether a magnet has a net moment or is an antiferromagnet in 82 of 96, made strong magnets' net moments 14% too large on average, and gave moments to 13 of 22 that have no magnetic order. Its competing phases and elements may have used any of our builds. Put on one zero, their energies agreed within 0.13 meV per atom in nine of ten, but about one magnetic run in fifty ended in another state."}, "notes": ["The moments are spins alone, and a site's is that within a sphere whose radius is about 0.4 of its atom's shortest bond.", "A label such as Fe1 counts that element's sites, in the structure's order.", "r²SCAN puts the magnetic metals Cr, Fe and Co too low in energy beside many of their compounds, so one that has been made can seem unstable, most of all where that element is among its competing phases.", "Plain r²SCAN's moments in the antiferromagnetic metals that we tested were about right where the measured ones are large, but 1 to 2 μB too high where those are about 2 μB or less. Plain r²SCAN also gives moments, small or large, to many metals that have no magnetic order."], "caution": "Some of these results are doubtful; see the notes after them.", "values": {"magnetic_order": "antiferromagnetic", "kind_of_order_is_decided_in_this_method": true, "net_moment_μB_per_formula_unit": 0.0, "site_moments_μB": {"Fe1": [2.86, -2.86], "Fe2": [2.74, -2.74], "Fe3": [2.68, -2.68]}, "list_of_orders": [{"order": "spins opposed in none of the Fe1–Fe2 pairs at 2.49 Å, none of the Fe1–Fe3 pairs at 2.58 Å, none of the Fe2–Fe2 pairs at 2.81 Å, none of the Fe3–Fe3 pairs at 3.25 Å, all at 6.79 Å and all at 6.81 Å", "energy_meV_per_magnetic_atom": -0.1}, {"order": "parallel spins", "energy_meV_per_magnetic_atom": 0}, {"order": "spins opposed in none of the Fe1–Fe2 pairs at 2.49 Å, half of the Fe1–Fe3 pairs at 2.58 Å, half of the Fe2–Fe2 pairs at 2.81 Å, none of the Fe3–Fe3 pairs at 3.25 Å, half at 6.79 Å and none at 6.81 Å", "energy_meV_per_magnetic_atom": 8.3}, {"order": "the ground state's order (spins opposed in none of the Fe1–Fe2 pairs at 2.49 Å, half of the Fe1–Fe3 pairs at 2.58 Å, half of the Fe2–Fe2 pairs at 2.81 Å, all of the Fe3–Fe3 pairs at 3.25 Å, half at 6.79 Å and none at 6.81 Å)", "energy_meV_per_magnetic_atom": 18.0}, {"order": "spins opposed in all of the Fe1–Fe2 pairs at 2.49 Å, none of the Fe1–Fe3 pairs at 2.58 Å, none of the Fe2–Fe2 pairs at 2.81 Å, none of the Fe3–Fe3 pairs at 3.25 Å, all at 6.79 Å and all at 6.81 Å", "energy_meV_per_magnetic_atom": 34}]}, "structure": {"cell": {"a": 4.041, "b": 6.598, "c": 9.143, "alpha": 78.97, "beta": 78.81, "gamma": 73.27}, "sites": [["Ba", "2i", 0.3277, 0.7151, 0.6324], ["Fe", "1a", 0, 0, 0], ["Fe", "2i", 0.1836, 0.6136, 0.0709], ["Fe", "2i", 0.4659, 0.8475, 0.1761], ["Ge", "2i", 0.0497, 0.2464, 0.6857], ["Ge", "2i", 0.3331, 0.23, 0.0813]], "relaxed_in": "r²SCAN", "starting_structure": "a guess, made by putting other elements into another crystal's structure, and relaxing or resizing it with learned potentials"}, "ground_state": {"method": "r²SCAN", "program": "dft", "energy_above_hull_meV_per_atom": 112}, "notes_on_the_results": {"notes": ["By their coarse meshes of k-points, the list's energies can be several meV off.", "The crystal's relaxation began in space group C2/m with 11 atoms in the primitive cell, and didn't keep that symmetry.", "Spins are parallel out to 2.57 Å, and opposed in all of the Fe1–Fe3 pairs at 2.75 Å and in none of the Fe2–Fe2 pairs at 2.78 Å.", "This is the lowest state found from 33 collinear starts. The list's distances and energies, per Fe, are from rougher runs with fewer k-points, on the structure relaxed from parallel spins. With the two compared states relaxed and with the full k-points, this state lies 23 meV per Fe below parallel spins. The order that is lowest in the list has no final run to set against this one, so the pattern of the opposed spins is in doubt. The list leaves out further states, from +17.2 up.", "This order ends lower than in the list, after a relaxation that strains the crystal by up to 2.5% and shifts atoms by up to 0.12 Å."]}}